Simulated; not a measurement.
{"formula": "BaWN3", "space_group": "P2", "property": "effective masses", "method": {"name": "r²SCAN without spin–orbit coupling or phonons, as the bare bands' conductivity masses, averaged over each edge's carriers at 300 K", "program": "The DFT code and BoltzTraP2 26.3.1", "known_error": "In our tests against HSE06 with spin–orbit coupling, r²SCAN's mean masses were 8% off for the electrons of 12 semiconductors and 13% off for the holes of nine, which were mostly too light."}, "notes": ["A carrier's mass is the harmonic mean over directions.", "The distance to the next band is the least at one k-point, among the states within 0.1 eV of the edge.", "Coordinates of k are in the reciprocal axes of the conventional cell.", "The remaining notes are on the crystal's structure and ground state.", "The gap in r²SCAN is typically 20 to 30% too narrow, by our tests."], "caution": "The crystal's structure or ground state is in some doubt; see the notes after the results.", "structure": {"cell": {"a": 5.62, "b": 5.628, "c": 5.917, "beta": 97.12}, "sites": [["Ba", "2e", 0.2427, 0, 0.2636], ["W", "2e", 0.2374, 0.5367, 0.8167], ["N", "1a", 0, 0.6362, 0], ["N", "1c", 0.5, 0.3768, 0], ["N", "2e", 0.076, 0.339, 0.596], ["N", "2e", 0.3152, 0.8083, 0.6925]], "relaxed_in": "r²SCAN", "starting_structure": "a calculated one from the Alexandria database"}, "values": {"electron_mass_mₑ": 0.6, "electron_masses_by_direction_mₑ": {"at 18° from the normal to the bc plane": 0.28, "at 18° from c": 0.89, "along b": 3.8}, "electron_density_of_states_mass_mₑ": 0.92, "effective_density_of_conduction_states_at_300_K_per_cm3": 2.2e+19, "conduction_bottom_at": "zone-boundary point k = (0, 0.5, 0)", "distance_to_the_next_conduction_band_eV": 1.15, "hole_mass_mₑ": 2.2, "hole_masses_by_direction_mₑ": {"at 2° from the normal to the ab plane": 1.0, "at 2° from a": 3.5, "along b": 6.9}, "hole_density_of_states_mass_mₑ": 3.1, "effective_density_of_valence_states_at_300_K_per_cm3": 1.4e+20, "valence_top_at": "zone-boundary point k = (0.5, 0, −0.5)", "distance_to_the_next_valence_band_eV": 0.27}, "ground_state": {"method": "r²SCAN", "program": "dft", "energy_above_hull_meV_per_atom": 86, "magnetic_order": "none"}, "notes_on_the_results": {"notes": ["The remaining notes are on the crystal's structure and ground state.", "The crystal's relaxation began in space group P1 with 10 atoms in the primitive cell, and ended within 0.03 Å of the higher symmetry of space group P2.", "Another structure of this formula, one from the Materials Project in space group P2_1/c, lies 49 meV per atom below the crystal."]}, "run_times": {"this_property": ["r²SCAN single point with band energies, 5 runs (10 atoms, 48 k-points): from 12 s (bands at 261 k-points) to 27 s (bands at 306 k-points) on 16 vCPUs (Intel Xeon), summing to 1.8 min.", "BoltzTraP2, band interpolation and Boltzmann transport (10 atoms, 3 bands, 668 irreducible k-points): 8 s on 4 vCPUs (Intel Xeon).", "Together these used 29 vCPU-minutes."]}}